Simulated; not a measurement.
{"formula": "Hg2(CN2)Cl2", "space_group": "P2_1/c", "property": "electric field gradients and quadrupole couplings", "method": {"name": "r²SCAN", "program": "dft", "known_error": "These runs use's own PAW data, which differ from the ground state's."}, "notes": ["The gradients are for atoms at rest. Vzz is the tensor's principal value of largest size. A coupling is the size of eQVzz/h, for the isotope's tabulated quadrupole moment Q (Stone, IAEA, INDC(NDS)-0833, 2021). A site's number counts its element's sites in the structure's order.", "Spin–orbit coupling is left out, which can move the gradients at and beside Hg. In our tests it moved some heavy elements' by next to nothing, and Bi's in Bi₂Se₃ by over half.", "The remaining notes are on the crystal's structure and ground state.", "The gap in r²SCAN is typically 20 to 30% too narrow, by our tests."], "caution": "Some of these results are doubtful; see the notes after them.", "structure": {"cell": {"a": 8.134, "b": 9.073, "c": 8.064, "beta": 106.48}, "sites": [["Hg", "2a", 0, 0, 0], ["Hg", "2c", 0, 0, 0.5], ["Hg", "4e", 0.3856, 0.182, 0.2661], ["C", "4e", 0.3672, 0.5875, 0.5813], ["N", "4e", 0.2663, 0.0096, 0.1031], ["N", "4e", 0.4698, 0.6723, 0.5543], ["Cl", "4e", 0.0146, 0.2486, 0.2463], ["Cl", "4e", 0.3022, 0.0176, 0.5692]], "relaxed_in": "r²SCAN", "starting_structure": "a measured one from the Crystallography Open Database"}, "values": {"sites": {"Hg1": {"Vzz_1e21_V_per_m2": -56.9, "asymmetry": 0.06, "Vzz_axis": "towards a neighbouring N", "isotope": "201Hg", "quadrupole_coupling_size_MHz": 533, "highest_NQR_line_MHz": 266}, "Hg2": {"Vzz_1e21_V_per_m2": -44.1, "asymmetry": 0.21, "Vzz_axis": "towards a neighbouring Cl", "isotope": "201Hg", "quadrupole_coupling_size_MHz": 412, "highest_NQR_line_MHz": 208}, "Hg3": {"Vzz_1e21_V_per_m2": -60.6, "asymmetry": 0.03, "Vzz_axis": "towards a neighbouring N", "isotope": "201Hg", "quadrupole_coupling_size_MHz": 568, "highest_NQR_line_MHz": 284}, "C": {"Vzz_1e21_V_per_m2": -4.22, "asymmetry": 0.2}, "N1": {"Vzz_1e21_V_per_m2": -5.45, "asymmetry": 0.12, "isotope": "14N", "quadrupole_coupling_size_MHz": 2.69, "highest_NQR_line_MHz": 2.1}, "N2": {"Vzz_1e21_V_per_m2": 2.75, "asymmetry": 1.0, "isotope": "14N", "quadrupole_coupling_size_MHz": 1.36, "highest_NQR_line_MHz": 1.36}, "Cl1": {"Vzz_1e21_V_per_m2": -3.77, "asymmetry": 0.88, "isotope": "35Cl", "quadrupole_coupling_size_MHz": 7.44, "highest_NQR_line_MHz": 4.18}, "Cl2": {"Vzz_1e21_V_per_m2": 19.5, "asymmetry": 0.1, "isotope": "35Cl", "quadrupole_coupling_size_MHz": 38.5, "highest_NQR_line_MHz": 19.3}}}, "ground_state": {"method": "r²SCAN", "program": "dft", "energy_above_hull_meV_per_atom": 296, "magnetic_order": "none"}, "notes_on_the_results": {"notes": ["We haven't compared a gradient at Hg1, Hg2 and Hg3 with measurement, so the known error doesn't cover it.", "Where the asymmetry is near 1, Vzz's sign and axis say little."]}, "run_times": {"this_property": ["r²SCAN single point with electric field gradients (28 atoms, 72 k-points): 39 s on 4 vCPUs (Intel Xeon)."]}}